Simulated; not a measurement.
{"defect": "a dangling bond on N, backed by two Ga and one Al", "passivant": "F", "place": "1.1 Å into the Al₀.₂₅Ga₀.₇₅N from interface 2, the N face, (000-1), of Al₀.₂₅Ga₀.₇₅N under Si₃N₄", "stack": "Si₃N₄ on the polar faces of Al₀.₂₅Ga₀.₇₅N", "series": ["one dangling bond's passivants (at H164, a dangling bond on N, backed by two Ga and one Al) in a stack of Si₃N₄ on the polar faces of Al₀.₂₅Ga₀.₇₅N, by the passivant", "F on the dangling bonds in a stack of Si₃N₄ on the polar faces of Al₀.₂₅Ga₀.₇₅N", "F, at the dangling bond that H164 leaves in a stack of Si₃N₄ on the polar faces of Al₀.₂₅Ga₀.₇₅N, and in stacks of the same bonding, by the channel's share of Al"], "model": "The clean cell has 292 atoms and is 11.5 × 11.5 Å in the plane. It repeats 12 Å of Al₀.₂₅Ga₀.₇₅N and 11 Å of amorphous Si₃N₄, with no vacuum. In the plane the Al₀.₂₅Ga₀.₇₅N has r²SCAN's lattice constant of GaN (a = 3.184 Å). About a quarter of each plane's cations are Al, at random, but its band edges are an ordered alloy's. The film is one small network of about 3.0 g/cm³, which stands in for the glass. 10% of its atoms are H, which its band edges and permittivity leave out. Interface 1 has ten Ga–N and three Al–N bonds to the film. Interface 2 has seven N–Si bonds to the film, with three threefold N atoms left unbonded to it. Both faces' bonding was chosen by counting electrons, to fill every bond and to offset the crystal's polarisation. In r²SCAN the highest filled level, which lies mostly on N in the film, is 0.5 eV over the channel's valence edge. The cell has one twofold N atom, five fourfold N atoms and one fivefold Si atom. The cell has the bonds of a model of Si₃N₄ on the polar faces of GaN. That is one of 48 networks that were annealed by switching bonds under a model of springs, with 21 H atoms on chosen sorts of site. The learned potential PET-MAD relaxed the lowest, and r²SCAN chose among eight for a low energy, a clean gap, a small field in the channel and a usual density. The cell was aged until 47 anneals and pushes with PET-MAD proposed nothing that r²SCAN put 0.01 eV lower. r²SCAN then relaxed its atoms and its period. A real interface has many local structures, and this is only one.", "method": "Plane-wave PAW DFT in our DFT code, with waves that fade out about a cutoff of 510 eV and end at 561, the one k-point (¼, ¼, ¼) and 0.01 eV of Gaussian smearing. The meta-GGA r²SCAN and the screened hybrid HSE06 each relaxed all the atoms, at a fixed lattice. The learned potential PET-MAD, which knows no charge, relaxed 12 starts of the bare defect and 40 with the passivant, and proposed their forms. Rough neutral single points, and then the relaxed states' orbitals, suggested which charges could be stable with the Fermi level between about 0.0 and 4.9 eV on HSE06's scale below. No charge past ±4 was tried, nor past ±2 in a cell that differs from the clean one only by an O atom or an added H. r²SCAN relaxed the likeliest forms, and any that were built by rule, with the charge +3, +2, +1, 0 or −1 when bare and 0, −1 or −2 with the passivant. In each charge that the passivated one held, it also relaxed any new form among the lowest two that another learned potential found from those forms and 32 or more distortions. For the passivated defect that search had two rounds, whose starts and forms are counted together, repeats included. The second had more and other distortions, and handed up to twice as many forms to r²SCAN. HSE06 relaxed the lowest of them, and further starts. Each charge's lowest state was then solved again with a free spin and a search for lower electronic states. A charge counts only if it stays at the defect, and its periodic images are removed by this study's own solution of Komsa and Pasquarello's model for layered dielectrics. The single points are only of the charges that HSE06 holds. So small a cell can't show a shallow level. A layer's band edges are calculated apart, in the same functional on a k-mesh, and lined up by the potential at its inner atoms. They are the bulk material's, and lack a thin layer's confinement, though a monolayer's are those of the lone sheet. A crystal's have r²SCAN's shift from spin–orbit coupling, which nothing else has, and a glass's lie in the tails of its bands. No energy has vibrations or temperature.", "known_errors": "Against 10 measured activation energies of H₂'s reaction with dangling bonds and of the H's loss, with zero-point terms, HSE06 was 0.35 eV off on average (16% of their size). That missed our marks, but beat predicting no change between like cases. The others' mean misses were: HISS 0.36 eV (17%), r²SCAN 0.39 eV (18%). At the Si and Ge of a channel, its barriers counted from H₂ in the gas were on average 0.33 eV too low (21%), and its energies to free an H atom 0.48 eV too high (18%). Some of the measured barriers count from H₂ dissolved in the oxide, which could move that first error by 0.1 eV (6%) either way. Those are all in Si, SiGe, SiC or SiO₂, and no other material's, passivant's or step's energy was checked. r²SCAN's anharmonic X–H stretches were on average 2.6% from 12 measured ones, some of them on free surfaces. That failed our check, as it did no better between like cases than predicting no change. Against 10 measured levels of dangling bonds at Si and SiC under SiO₂, HSE06 was 0.58 eV off on average (28% of the gap). That failed our check, as it did no better between like cases than predicting no change. On Si its +1/0 levels were on average 0.31 eV too low (28%), and its 0/−1 levels 0.13 eV too high (12%). On SiC those of a C adatom over a second-layer C, which may not be the measured centre, were 2.01 eV too high (62%). On the hollow site, which was tried afterwards, its +1/0 level was 0.43 eV too low (13%), and its 0/−1 level 0.92 eV too high (28%). Against 46 measured levels of main-group defects in bulk crystals, placed in the middle of such stacks' channels, HSE06 gave a value for 43, and was 0.13 eV off on average (7% of the gap). That missed our marks, but beat predicting no change between like cases. Against 24 measured levels of transition metals placed likewise, HSE06 was 0.18 eV off on average (13% of the gap). That passed our check. Against 9 measured levels in insulators, which are less surely assigned, HSE06 gave a value for 7, and was 0.54 eV off on average (8% of the insulator's calculated gap), mostly too low. That missed our marks, but beat predicting no change between like cases. Against 36 measured valence offsets at insulators, HSE06 was 0.73 eV off on average (36% of their size), mostly too low. That missed our marks, but beat predicting no change between like cases. HSE06's isotropic hyperfine couplings were a median of 22% from 9 measured ones. That missed our marks, but beat predicting no change between like cases. This stack's HSE06 barrier for holes from Al₀.₂₅Ga₀.₇₅N into amorphous Si₃N₄, at its (0001) face, is 0.83 eV (19% of the latter layer's calculated gap) under one laboratory's measurement. This stack's HSE06 barrier for electrons from Al₀.₂₅Ga₀.₇₅N into amorphous Si₃N₄, at its (0001) face, is 0.70 eV (94%) over one laboratory's measurement. At the nitride's K centre (a dangling bond on Si with three N behind it), HSE06 had the neutral's spin on that Si, as measured, at 6 of 6 sites, and the measured negative U at 2 of 6 sites (with no value at 1). The mean of its two levels was 1.22 eV too low (27% of the gap). This is no independent check. A 4×4 k-mesh moved r²SCAN's formation energies of seven defects by up to 0.03 eV (about 1%) in a stack on Si that is 12 Å wide, and a Si vacancy's by 0.18 eV (about 5%) in one of 11 Å. The search for forms had one round unless the method says two, and it can miss a lower one, above all in a glass. After one round, a harder search put some charge over 0.1 eV lower in r²SCAN in 18 of 70 random defects, by 0.55 eV on average (19% of those formation energies) and up to 1.3. After two, a third round did so in 8 of 50 others, by 0.47 eV on average (23% of those formation energies) and up to 1.0. A state with fewer than two unpaired electrons had our DFT code's light search for lower electronic states, and its standard one lowered none of 180 such states. In 139 defects, VASP's r²SCAN levels on the same structures differed by 0.02 eV on average (0.8% of the first layer's HSE06 gap). In 73 cases drawn at random, a wider search from another seed found a passivated form over 0.1 eV lower in r²SCAN for 21, by up to 3.44 eV (74% of its binding energy). In 69 cases, VASP's r²SCAN binding energy on the same structures differed by 0.03 eV on average (0.5%).", "notes": ["The stack was built round an H atom at this site, so a larger passivant may have less room than one that was there as the insulator grew.", "In each charge the search preferred forms in which the passivant stays as a cap on that atom. One with other bonds can be lower.", "In HSE06's charge −1 the passivant has left the defect's own atoms, and bonds to Al22.", "In HSE06's charge −2 the passivant has left the defect's own atoms, and bonds to Al22 and Si216.", "The lone interstitial: In HSE06's charge −1 it brings the new bonds Al50–F293, Al51–F293 and Al56–F293. Charge +3 and +2 is lower in part of the gap, with holes in a new bond between two of the stack's anions beside the F.", "Where a charge has rebonded, that goes into its binding and reaction energies too.", "In HSE06 the valence band of amorphous Si₃N₄ reaches into the gap of Al₀.₂₅Ga₀.₇₅N, to 0.48 eV, so a level or a Fermi level under that lies in that band.", "With the passivant: In HSE06's charge −1 and −2 every held start rebonded, so that the defect left the site at which it was made, or spread into the glass. A level to a charge that stayed includes that rearrangement, which needn't be undone when the carrier returns.", "With the passivant: In r²SCAN charge 0 lies 0.73 eV lower, by its relaxation alone, once the defect has moved to a site nearby, which isn't counted here.", "With the passivant: In charge −1 it lies 0.0 Å into the amorphous Si₃N₄ from interface 2, the N face, (000-1), of Al₀.₂₅Ga₀.₇₅N under Si₃N₄.", "With the passivant: In charge −2 it lies 0.2 Å into the amorphous Si₃N₄ from interface 2, the N face, (000-1), of Al₀.₂₅Ga₀.₇₅N under Si₃N₄."], "conventions": "Edges, levels and orbitals count from each functional's own valence edge of Al₀.₂₅Ga₀.₇₅N, where that layer comes nearest to the bare defect, though a lone interstitial inside that layer counts from the edge at its own place. A built-in field makes that edge vary with depth, which moves any energy that changes the charge. A binding energy is what it takes to remove the passivant, and a reaction energy is negative where passivation gives energy off. An energy at an edge or at mid-gap has the Fermi level there in Al₀.₂₅Ga₀.₇₅N, and each defect in its lowest held charge. Atoms keep their numbers in the clean stack, added ones follow those, and z runs across the layers. Each near atom is at its periodic image nearest the defect, so a bond may cross the cell's edge. An IAO charge is an atom's charge in our DFT code's intrinsic atomic orbitals.", "band_edges_eV": {"HSE06": {"Al₀.₂₅Ga₀.₇₅N": {"valence": 0.0, "conduction": 3.72}, "amorphous Si₃N₄": {"valence": 0.48, "conduction": 4.92}}, "HISS": {"Al₀.₂₅Ga₀.₇₅N": {"valence": 0.0, "conduction": 4.6}, "amorphous Si₃N₄": {"valence": 0.43, "conduction": 5.71}}, "TASK": {"Al₀.₂₅Ga₀.₇₅N": {"valence": 0.0, "conduction": 3.68}, "amorphous Si₃N₄": {"valence": 0.56, "conduction": 5.07}}, "r²SCAN": {"Al₀.₂₅Ga₀.₇₅N": {"valence": 0.0, "conduction": 2.9}, "amorphous Si₃N₄": {"valence": 0.56, "conduction": 4.12}}, "G₀W₀ from HSE06, in the bulk crystal, on HSE06's scale, with no like correction to the defect's levels": {"known_error": "G₀W₀'s edges aren't shown to be better than the hybrids'. It has no vertex terms or vibrations, its gap of Si is 1.41 eV, or 26% over the 1.12 measured at room temperature, and a start from r²SCAN made seven crystals' gaps 6 to 15% narrower.", "Al₀.₂₅Ga₀.₇₅N": {"valence": -0.83, "conduction": 3.66}}}, "binding_energy_eV": {"against a free F atom": {"with both in charge 0": {"HSE06": 2.57, "HISS": 2.51, "r²SCAN": 2.64}, "with both in charge −1": {"HSE06": 2.88, "HISS": 3.0, "r²SCAN": 3.34}, "at the valence edge": {"HSE06": 2.57, "HISS": 2.51, "r²SCAN": 2.64}, "at mid-gap": {"HSE06": 2.88, "HISS": 3.0, "r²SCAN": 3.34}, "at the conduction edge": {"HSE06": 4.44, "HISS": 5.0, "r²SCAN": 4.54}}, "against interstitial F, as found at one place 6.0 Å into the Al₀.₂₅Ga₀.₇₅N": {"at the valence edge, with that as the fluoride ion": {"HSE06": 3.3, "r²SCAN": 2.51}, "at mid-gap, with that as the fluoride ion": {"HSE06": 1.75, "r²SCAN": 1.76}, "at the valence edge, with that in its lowest charge, which in HSE06 is +3": {"HSE06": -1.21, "r²SCAN": 0.25}}}, "reaction_energy_at_mid-gap_eV": {"exchanging atoms with F₂ molecules": {"HSE06": -2.1, "HISS": -2.35, "r²SCAN": -2.48}, "from HF, giving off 1/2 H₂": {"HSE06": 0.8, "HISS": 0.69, "r²SCAN": 0.34}}, "effect on the gap of Al₀.₂₅Ga₀.₇₅N": {"bare, it has a deep level in the gap; with the passivant, it has a deep level in the gap, with a charge that has rebonded": ["HSE06", "HISS", "TASK", "r²SCAN"]}, "lowest_held_charges_as_the_Fermi_level_rises_through_that_gap": {"bare": {"HSE06": ["0", "−1"], "HISS": ["0", "−1"], "TASK": ["0", "−1"], "r²SCAN": ["0", "−1"]}, "passivated": {"HSE06": ["0", "−1", "−2"], "HISS": ["0", "−1", "−2"], "TASK": ["0", "−1", "−2"], "r²SCAN": ["0", "−1", "−2"]}}, "charge_transition_levels_eV": {"bare": {"0/−1": {"HSE06": 1.59, "HISS": 2.05, "TASK": 1.05, "r²SCAN": 1.08}}, "passivated": {"0/−1": {"HSE06": 1.28, "HISS": 1.56, "TASK": 0.28, "r²SCAN": 0.38}, "−1/−2": {"HSE06": 2.15, "HISS": 2.6, "TASK": 1.65, "r²SCAN": 1.69}}}, "agreement_of_the_functionals": {"spread_of_the_binding_energy_at_mid-gap": "0.46 eV, or 16% of HSE06's binding energy", "all_give_the_reaction_with_the_elements_one_sign": true}, "bare_at_mid-gap_in_HSE06": [{"charge": "−1", "net_spin_moment_mu_B": 0, "atoms": [{"atom": "N6", "bonds_angstrom": {"Al22": 1.811, "Ga24": 1.846, "Ga21": 1.853}, "bond_angles_degrees": [107.1, 114.0, 119.8], "iao_charge": -1.0, "iao_charge_in_the_clean_stack": -0.89}], "largest_move_of_a_host_atom_angstrom": {"within 5 Å": 0.09, "beyond": 0.03}, "localised_orbitals": [{"eV": 1.16, "spin": "both", "filling": 1.0, "share_on_the_near_atoms": 0.88, "largest_shares": {"N6": 0.56}}], "included_correction_for_periodic_images_eV": 0.11}], "passivated_in_HSE06": [{"charge": "0", "net_spin_moment_mu_B": 0, "atoms": [{"atom": "F293", "bonds_angstrom": {"N6": 1.439}, "iao_charge": -0.23}, {"atom": "N6", "bonds_angstrom": {"F293": 1.439, "Al22": 1.915, "Ga24": 1.959, "Ga21": 1.964}, "bond_angles_degrees": [101.3, 104.4, 106.1, 108.4, 114.6, 120.3], "iao_charge": -0.46, "iao_charge_in_the_clean_stack": -0.89}], "new_bonds_angstrom": {"N6–F293": 1.44}, "largest_move_of_a_host_atom_angstrom": {"within 5 Å": 0.17, "beyond": 0.04}, "included_correction_for_periodic_images_eV": 0.0}, {"charge": "−1", "net_spin_moment_mu_B": 1, "atoms": [{"atom": "F293", "bonds_angstrom": {"Al22": 1.733}, "iao_charge": -0.59}, {"atom": "N6", "bonds_angstrom": {"Al22": 1.874, "Ga24": 1.904, "Ga21": 1.912}, "bond_angles_degrees": [108.8, 122.3, 128.5], "iao_charge": -0.7, "iao_charge_in_the_clean_stack": -0.89}, {"atom": "Al22", "bonds_angstrom": {"F293": 1.733, "N1": 1.791, "N6": 1.874, "N15": 1.927}, "bond_angles_degrees": [97.9, 98.8, 104.7, 114.6, 116.9, 118.7], "iao_charge": 1.2, "iao_charge_in_the_clean_stack": 1.1}, {"atom": "N37", "bonds_angstrom": {"Al51": 1.835, "Ga60": 1.886, "Ga46": 1.906}, "bond_angles_degrees": [109.3, 115.5, 115.8], "iao_charge": -0.91, "iao_charge_in_the_clean_stack": -0.98}], "new_bonds_angstrom": {"Al22–F293": 1.73}, "broken_bonds_angstrom": {"Al22–N37": 2.83}, "largest_move_of_a_host_atom_angstrom": {"within 5 Å": 0.82, "beyond": 0.06}, "hirshfeld_spins": {"N6": 0.64, "N37": 0.18}, "hyperfine_couplings_MHz": [{"atom": "Ga24", "isotope": "Ga-69", "isotropic": -98.7, "principal_values": [-102.2, -99.2, -94.6]}, {"atom": "N6", "isotope": "N-14", "isotropic": 27.0, "principal_values": [-7.8, -7.3, 96.2]}, {"atom": "Ga21", "isotope": "Ga-69", "isotropic": -92.3, "principal_values": [-95.2, -92.3, -89.2]}, {"atom": "F293", "isotope": "F-19", "isotropic": 19.5, "principal_values": [0.1, 0.5, 57.9]}], "localised_orbitals": [{"eV": 1.21, "spin": "down", "filling": 1.0, "share_on_the_near_atoms": 0.76, "largest_shares": {"N1": 0.49, "N37": 0.17}}, {"eV": 2.77, "spin": "down", "filling": 0.0, "share_on_the_near_atoms": 0.88, "largest_shares": {"N6": 0.59, "N37": 0.16}}], "included_correction_for_periodic_images_eV": 0.09, "near_atoms_angstrom": {"N6": [0.01, -0.01, 0.8], "Al22": [-1.23, 1.31, 0.32], "F293": [-1.04, 1.24, -1.4], "Ga21": [-0.29, -1.87, 1.11], "Ga24": [1.81, 0.41, 1.25], "N3": [-2.03, -2.29, 0.24], "N12": [2.24, 2.14, 0.49], "N256": [1.42, 1.17, -2.58], "N15": [-3.07, 0.75, 0.41], "H176": [-1.61, -0.51, -2.73], "N1": [-0.88, 3.01, 0.75], "N175": [-1.09, -1.38, -2.71], "Si196": [2.29, 2.09, -1.27], "H162": [-3.39, 0.64, -0.57], "N37": [-1.18, 1.12, 3.14], "N36": [-0.33, -1.85, 3.12], "Al51": [0.08, -0.09, 3.69], "N39": [1.87, 0.38, 3.17], "Si216": [-0.08, 1.32, -3.58], "Ga46": [-0.82, 2.95, 3.56], "Ga60": [-2.96, 0.72, 3.61]}}, {"charge": "−2", "net_spin_moment_mu_B": 0, "atoms": [{"atom": "F293", "bonds_angstrom": {"Al22": 1.858, "Si216": 1.95}, "bond_angles_degrees": [162.4], "iao_charge": -0.53}, {"atom": "N6", "bonds_angstrom": {"Al22": 1.803, "Ga24": 1.837, "Ga21": 1.843}, "bond_angles_degrees": [107.7, 121.0, 128.1], "iao_charge": -1.01, "iao_charge_in_the_clean_stack": -0.89}, {"atom": "Al22", "bonds_angstrom": {"N6": 1.803, "N1": 1.807, "F293": 1.858, "N15": 1.958}, "bond_angles_degrees": [99.9, 100.1, 100.8, 111.5, 116.7, 122.5], "iao_charge": 1.17, "iao_charge_in_the_clean_stack": 1.1}, {"atom": "N37", "bonds_angstrom": {"Al51": 1.816, "Ga60": 1.846, "Ga46": 1.861}, "bond_angles_degrees": [112.4, 117.2, 117.5], "iao_charge": -0.99, "iao_charge_in_the_clean_stack": -0.98}], "new_bonds_angstrom": {"Al22–F293": 1.86, "Si216–F293": 1.95}, "broken_bonds_angstrom": {"Al22–N37": 3.03}, "largest_move_of_a_host_atom_angstrom": {"within 5 Å": 0.92, "beyond": 0.09}, "localised_orbitals": [{"eV": 1.45, "spin": "both", "filling": 1.0, "share_on_the_near_atoms": 0.75, "largest_shares": {"N1": 0.42, "N6": 0.24}}, {"eV": 1.78, "spin": "both", "filling": 1.0, "share_on_the_near_atoms": 0.46, "largest_shares": {"N37": 0.34, "N6": 0.31, "N1": 0.07}}], "included_correction_for_periodic_images_eV": 0.35}], "higher_forms_with_the_passivant": {"charge 0": {"r²SCAN": [{"eV_higher": 0.29, "net_spin_moment_mu_B": 0, "new_bonds_angstrom": {"N6–F293": 1.47}}]}}, "run_times": ["r²SCAN relaxation in our DFT code, 28 runs (291 to 293 atoms): 58 to 976 s each on 16 vCPUs (AMD EPYC, AMD EPYC 9755, Intel Xeon, Intel Xeon 6975P-C).", "search of the defect's forms with the learned potential PET-MAD, 5 runs (291 to 293 atoms): 231 to 490 s each on 16 vCPUs (AMD EPYC).", "r²SCAN single point with a search for lower states in our DFT code, 6 runs (291 to 293 atoms): 124 to 233 s each on 16 vCPUs (AMD EPYC, Intel Xeon 6975P-C).", "r²SCAN rough single points on the proposed forms in our DFT code, 7 runs (291 to 293 atoms): 83 to 220 s each on 16 vCPUs (AMD EPYC, Intel Xeon, Intel Xeon 6975P-C).", "HSE06 relaxation in our DFT code, 9 runs (291 to 293 atoms): 284 to 1,614 s each on 16 vCPUs (AMD EPYC, Intel Xeon, Intel Xeon 6975P-C).", "HSE06 single point with a search for lower states in our DFT code (292 atoms): 37 s on one H200.", "HSE06 relaxation in our DFT code, 4 runs (291 to 293 atoms): 452 to 907 s each on 32 vCPUs (AMD EPYC, Intel Xeon).", "HSE06 single point with a search for lower states in our DFT code, 7 runs (291 to 293 atoms): 852 to 3,344 s each on 32 vCPUs (AMD EPYC, Intel Xeon).", "HISS single point with a search for lower states in our DFT code, 2 runs (291 atoms): 780 to 874 s each on 32 vCPUs (AMD EPYC, Intel Xeon).", "HISS single point with a search for lower states in our DFT code (292 atoms): 59 s on one H200.", "TASK single point with a search for lower states in our DFT code, 3 runs (291 to 292 atoms): 134 to 226 s each on 16 vCPUs (AMD EPYC).", "r²SCAN relaxation in our DFT code, 10 runs (292 atoms): 12 to 31 s each on one H100.", "relaxations with a learned potential, and not DFT, 12 runs (292 to 293 atoms): 6 to 25 s each on one shared H100.", "r²SCAN single point with a search for lower states in our DFT code, 3 runs (292 atoms): 13 to 15 s each on one H100.", "HSE06 relaxation in our DFT code, 4 runs (292 atoms): 23 to 60 s each on one H100.", "HSE06 single point with a search for lower states in our DFT code, 3 runs (292 atoms): 38 to 46 s each on one H100.", "HISS single point with a search for lower states in our DFT code, 3 runs (292 atoms): 53 to 61 s each on one H100.", "TASK single point with a search for lower states in our DFT code, 3 runs (292 atoms): 14 to 17 s each on one H100."]}